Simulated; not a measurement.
{"formula": "V4C", "space_group": "I4_1/amd", "property": "Bader charges", "method": {"name": "r²SCAN, with Bader's analysis of the density", "program": "our DFT code", "known_error": "In our tests on over 100 crystals, our DFT code's and VASP's mean charges of an element differed by 0.01 e in the median, and by about 0.3 e at most, in perchlorates, where our DFT code's match a calculation with all the electrons."}, "notes": ["A Bader charge is not an oxidation state: in a salt it's usually smaller, and in an alloy it also counts how the atoms share the space.", "Our own script averages the atoms' charges, and gives any maximum of the density on a bond between two like atoms of a non-metal or metalloid to those atoms.", "Electrons between the atoms, as in an electride, count as an atom's unless the density has a maximum there."], "structure": {"origin_choice": 2, "cell": {"a": 6.557, "c": 5.483}, "sites": [["V", "16h", 0, 0.0512, 0.2119], ["C", "4a", 0, 0.75, 0.125]], "relaxed_in": "r²SCAN", "starting_structure": "a calculated one from the Alexandria database"}, "values": {"mean_charges_e": {"V": 0.5, "C": -1.98}, "mean_basin_volumes_Å3": {"V": 12.0, "C": 10.8}, "electrons_outside_the_atoms_per_formula_unit": 0.03}, "ground_state": {"method": "r²SCAN", "program": "our DFT code", "energy_above_hull_meV_per_atom": 95, "magnetic_order": "none"}, "notes_on_the_results": {"notes": ["The density has maxima away from the nuclei, whose 0.03 electrons per formula unit belong to no atom."]}, "run_times": {"this_property": ["Our DFT code, r²SCAN single point with Bader charges (10 atoms, 9×9×9 k-mesh): 49 s on 4 vCPUs (AMD EPYC)."]}}